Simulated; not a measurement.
{"step": "Mo(CH2CHCH2)Cp(CO)2* → Mo(CH2CHCH2)(CO)2* + (Cp)*", "covered_by": "NH*, 8 in the cell, or 4.6 a nm²", "abbreviations": {"Cp": "cyclopentadienyl, C5H5"}, "face": "Mo(110)", "about": "Part of a network of reactions for the thermal atomic layer deposition of Mo on itself. The slab was cut from the crystal at rev-vdW-DF2's lattice (a = 3.149 Å), and is 6.7 Å thick, with its lowest 50% of atoms held. In rev-vdW-DF2's tests of this slab with Cl, CO and an adatom, a finer k-mesh than the energies' moved an energy of adsorption by up to 0.03 eV (1.5%), a wider cell (where the site was the same) by 0.02 eV (0.8%), and more held layers by 0.02 eV (0.9%), where the percentages are of those energies' mean size. ", "method": "Plane-wave PAW DFT in our DFT code. rev-vdW-DF2 made the structures and vibrations, from starts that learned potentials proposed, and r²SCAN+rVV10, optB88-vdW and RPBE are single points on those structures. optB88-vdW is close kin to rev-vdW-DF2, so their agreement shows little. RPBE has no dispersion, so it binds large fragments too weakly, to the slab and to each other. A star marks what is adsorbed. Energies are electronic, with no zero-point energy unless they say so. PET-MAD ran with D3 dispersion. The slab is Mo100, with its lowest 50 atoms held, in a cell of 1.75 nm² by 25 Å, with a dipole correction. Its k-mesh is 2×2 shifted for structures and 3×3 for energies, which are extrapolated from a Gaussian smearing of 0.2 eV. Each energy had a search for lower electronic states. rev-vdW-DF2's also tested for a magnet, and the other methods have spin only where it found one. In a bond or a structure the slab's atoms are marked (s) and the layer's (l), and z is from the slab's highest atom under the layer alone. Atoms count as bonded within 1.22 times the sum of their covalent radii plus 0.1 Å, and hollows of different stacking aren't told apart. Wavenumbers are with the slab held still, so by the reduced mass the stretch of a bond to one of its atoms is too low, by up to about half where that atom is much the lighter. The layer is held still too, so the stretch of a heavy atom's bond to one of its light atoms can be several times too low. The layer's copies are spectators, and whatever the equation names is added to them. Every structure has that same count, which stay whole on the slab but are arranged anew, and its energy is taken against the layer alone, as its own search arranged it, which needn't be the lowest way. What is added can squeeze the spectators into the rest of a small cell, which can cost more than on a wide face at this coverage. Only a metal atom that is added, bare or in a complex, may bond to spectators, and not if one of its ligands is their like. Any other bond to one counts as another species, and so as another step. Whether such a layer would form, or last at a process's temperature, isn't tested here. Each reactant and product is at its lowest found, in a cell of its own with the whole layer. But Mo(CH2CHCH2)Cp(CO)2* was sought by landing the free molecule, so a lower form may lie behind a barrier. A path may pass through such a form, and the values still count from the given one.", "the_layer_alone_in_rev-vdW-DF2": {"copies_by_their_bonds": {"N to 3 Mo": 6, "N to 4 Mo": 2}}, "search": "The learned potential PET-MAD began 32 scans, tried tops in 96 further arrangements of the spectators, and refined the lowest. DFT tried 4 of its lowest paths, and a lower one may exist. Moves between sites, of the spectators too, are taken to be faster than the step.", "known_errors": ["Against 15 barriers of small molecules on Ru, Rh, Ir and NiAl, derived from measurements (three are those of functionals that match molecular beams, one of them RPBE), the mean absolute error was 0.41 eV (46% of the mean size) in rev-vdW-DF2, 0.50 (55%) in r²SCAN+rVV10, 0.35 (39%) in optB88-vdW and 0.16 (18%) in RPBE. On average rev-vdW-DF2 put the 7 from the gas 0.56 eV (77%) too low, the 5 splittings on the surface 0.29 eV (31%) too low and the 3 recombinations 0.28 eV (22%) too high. In rev-vdW-DF2, 29 differences between them of over 0.2 eV (0.87 on average) were 58% off, and 86% had the right sign. So rev-vdW-DF2 missed our pass mark (0.2 eV and 25%, with differences under 50% off and 85% right in sign). RPBE met it. Trends between faces are barely tested. No measured case had a halogen, a precursor or a large ligand, or was on Mo or a silicide.", "In all 26 whole reactions that were checked against tabulated enthalpies (of metal halides, carbonyls and RuO₄), all four methods put the way from the gaseous precursor to the film too far uphill, by a mean 1.6 to 1.9 eV a molecule (47% to 57% of the mean size). Their spread doesn't show this error, and how it's shared among the steps is unknown.", "That check is of clean faces. Among spectators only two values were checked, water's binding among O on Ru and CO's barrier to burning among O on Rh (with 0.44 of a layer, against the measured 0.5), and the mean absolute error was 0.18 eV (20% of the mean size) in rev-vdW-DF2, 0.33 (37%) in r²SCAN+rVV10, 0.18 (21%) in optB88-vdW and 0.27 (30%) in RPBE. These are too few for a pass.", "A lower arrangement may exist. A fragment that is no step's reactant has seldom had such a start.", "Of 161 random states and tops on covered faces, a search twice as long from another seed found one lower by over 0.1 eV for 29 (18%), by 1.12 eV at most, and only a higher one for 25. It found one for 1 of the 2 that had none.", "In 14 random cases with no spin in the narrower cells, VASP's r²SCAN+rVV10 gave the saddles' heights over their two ends within 0.008 eV of this program's on average (1.0% of their mean size), and 0.04 eV at worst."], "outcome": "On the lowest proposed path DFT couldn't converge this step's saddle, so the barrier is only an estimate, which may be too high or too low. The top is no stationary point: DFT relaxed it with its reacting coordinates held where PET-MAD's path was highest, and with springs on any other bond within the adsorbate that was about to part. ", "top_above_the_reactants_eV": {"clean": {"rev-vdW-DF2": 1.44, "r²SCAN+rVV10": 1.61, "optB88-vdW": 1.37, "RPBE": 1.63}}, "top_above_the_free_molecule_eV": {"clean": {"rev-vdW-DF2": -3.73, "r²SCAN+rVV10": -4.14, "optB88-vdW": -3.48, "RPBE": -0.7}}, "entrance": "PET-MAD pressed the molecule through the layer onto the slab and lifted it off in several ways, and DFT relaxed only the highest point of the lowest one or two, with the height of its centre held and springs that keep its bonds from stretching far, which can raise it. A point whose layer then moved by over 0.8 Å is passed over, so the easiest way in may be lower. It lay 3.9 Å from the slab, and at -0.33 eV against the free molecule in rev-vdW-DF2. So no clear barrier over the gas was seen, but the potential may hide one further in. The layer moved by up to 0.3 Å in that relaxation, so a point further in may lie higher.", "in_rev-vdW-DF2": {"apart": {"Mo(CH2CHCH2)Cp(CO)2*": "Mo to 4 Mo; C to 3 Mo (×3); H to 1 Mo; C to 1 Mo; C to 2 Mo; O to 2 Mo (×2)"}, "at_the_top": {"bonds_to_the_slab_Å": {"Mo1–Mo(s)": [2.43, 2.82, 2.92, 3.01], "C2–Mo(s)": [2.31, 2.35, 2.5], "C5–Mo(s)": [2.15], "C7–Mo(s)": [2.39, 2.41], "C12–Mo(s)": [2.54, 2.57], "H13–Mo(s)": [2.09], "C20–Mo(s)": [2.08, 2.33, 2.37], "O21–Mo(s)": [2.14, 2.45], "C22–Mo(s)": [2.04, 2.43, 2.45], "O23–Mo(s)": [2.13, 2.19]}, "own_bonds_Å": {"C2–H3": 1.14, "Mo1–C5": 2.51, "C2–C5": 1.49, "C5–C7": 1.48, "C10–C12": 1.46, "C12–C14": 1.48, "C14–C16": 1.39, "C10–C18": 1.39, "C16–C18": 1.42, "Mo1–C20": 2.12, "C20–O21": 1.35, "Mo1–C22": 2.07, "C22–O23": 1.35}, "bader_charge_e": -3.36, "bader_charges_e": {"Mo1": 0.8, "C2": -0.42, "C5": -0.29, "C7": -0.33, "C10": -0.08, "C12": -0.27, "C14": -0.13, "C16": -0.03, "C18": -0.03, "C20": -0.26, "O21": -1.07, "C22": -0.22, "O23": -1.08}, "work_function_eV": {"the_layer_alone": 3.69, "with_it": 3.62}, "to_the_nearest_spectators_Å": ["H13–N(l) 2.14", "H11–H(l) 2.56", "O21–N(l) 2.79"]}}, "notes": ["On the clean face, the reactants are still whole on both sides of the saddle, so it only changes how they're bound. "], "doubts": ["Some of these results are doubtful; see the notes after them."], "notes_on_the_results": {"doubts": ["On PET-MAD 19 of 112 starts of Mo(CH2CHCH2)Cp(CO)2* on the clean face broke up, so it may split as it lands. Its state is only the lowest that stayed whole."]}, "run_times": ["a search for a fragment's layers with the learned potential PET-MAD (158 atoms): 1,638 s on 16 vCPUs (AMD EPYC).", "anneals by molecular dynamics, and relaxations with a learned potential, and not DFT (116 atoms): 90 s on one shared H100.", "relaxations with a learned potential, and not DFT (116 atoms): 1 s on one shared H100.", "rev-vdW-DF2 relaxation of a slab in our DFT code, 4 runs (116 atoms): 128 to 155 s each on 16 vCPUs (AMD EPYC).", "rev-vdW-DF2 single point on a slab in our DFT code, with a search for lower electronic states, 3 runs (116 atoms): 83 to 622 s each on 16 vCPUs (AMD EPYC).", "a search for a fragment's poses with the learned potential PET-MAD (123 atoms): 1,533 s on 16 vCPUs (AMD EPYC).", "a search for a step's saddles with the learned potential PET-MAD, 2 runs (123 to 139 atoms): 3,701 to 5,308 s each on 16 vCPUs (AMD EPYC).", "a search for a fragment's poses among spectators with the learned potential PET-MAD (139 atoms): 2,798 s on 16 vCPUs (AMD EPYC).", "rev-vdW-DF2 search for a saddle and its ends in our DFT code, with the learned potential PET-MAD choosing the steps (139 atoms): 7,792 s on 16 vCPUs (AMD EPYC).", "r²SCAN+rVV10 single point on a slab in our DFT code, with a search for lower electronic states, 2 runs (116 to 139 atoms): 386 to 512 s each on 16 vCPUs (AMD EPYC).", "optB88-vdW single point on a slab in our DFT code, with a search for lower electronic states, 2 runs (116 to 139 atoms): 137 to 181 s each on 16 vCPUs (AMD EPYC).", "RPBE single point on a slab in our DFT code, with a search for lower electronic states, 2 runs (116 to 139 atoms): 105 to 162 s each on 16 vCPUs (AMD EPYC).", "a run of our DFT code that needed more memory (139 atoms): 541 s on 16 vCPUs (AMD EPYC).", "rev-vdW-DF2 single point on a slab in our DFT code, with a search for lower electronic states (139 atoms): 373 s on 32 vCPUs (AMD EPYC).", "rev-vdW-DF2 force constants of an adsorbate by finite differences in our DFT code, 4 runs (139 atoms): 1,549 to 2,235 s each on 16 vCPUs (AMD EPYC, Intel Xeon)."]}